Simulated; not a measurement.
{"formula": "NaSrTmCl6", "space_group": "P-31c", "property": "Bader charges", "method": {"name": "r²SCAN+rVV10, with Bader's analysis of the density", "program": "our DFT code", "known_error": "In our tests on ten compounds of lanthanides with 4f in the core, our DFT code's charge on the lanthanide was 0.03 to 0.08 e higher than VASP's, and no other element's differed by more."}, "notes": ["A Bader charge is not an oxidation state: in a salt it's usually smaller, and in an alloy it also counts how the atoms share the space.", "Our own script averages the atoms' charges, and gives any maximum of the density on a bond between two like atoms of a non-metal or metalloid to those atoms.", "The remaining notes are on the crystal's structure and ground state.", "Tm is calculated as trivalent, with its 4f electrons held in the core, so their moment and levels are left out. Its PAW file is pslibrary's, regenerated with an added f projector that was set by agreement with VASP.", "Tm's empty 4f level may really lie below the conduction band, and narrow the gap.", "The gap in r²SCAN+rVV10 is usually too narrow, unless a real 4f level lies inside it."], "structure": {"cell": {"a": 7.047, "c": 11.695}, "sites": [["Na", "2b", 0, 0, 0], ["Sr", "2c", "1/3", "2/3", 0.25], ["Tm", "2d", "2/3", "1/3", 0.25], ["Cl", "12i", 0.0315, 0.3599, 0.625]], "relaxed_in": "r²SCAN+rVV10", "starting_structure": "a calculated one from the Alexandria database"}, "values": {"mean_charges_e": {"Na": 0.9, "Sr": 1.63, "Tm": 2.13, "Cl": -0.78}, "mean_basin_volumes_Å3": {"Na": 9.8, "Sr": 18.9, "Tm": 13.7, "Cl": 34.5}}, "ground_state": {"method": "r²SCAN+rVV10", "program": "our DFT code", "energy_above_hull_meV_per_atom": 29, "magnetic_order_without_4f_moments": "none"}, "run_times": {"this_property": ["Our DFT code, r²SCAN+rVV10 single point with Bader charges (18 atoms, 81 k-points): 17 s on 4 vCPUs (AMD EPYC)."]}}